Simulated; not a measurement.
{"formula": "BaInSb", "space_group": "Pnma", "property": "Bader charges", "method": {"name": "r²SCAN+rVV10, with Bader's analysis of the density", "program": "our DFT code", "known_error": "In our tests on over 100 crystals, our DFT code's and VASP's mean charges of an element differed by 0.01 e in the median, and by about 0.3 e at most, in perchlorates, where our DFT code's match a calculation with all the electrons."}, "notes": ["A Bader charge is not an oxidation state: in a salt it's usually smaller, and in an alloy it also counts how the atoms share the space.", "Our own script averages the atoms' charges, and gives any maximum of the density on a bond between two like atoms of a non-metal or metalloid to those atoms.", "Electrons between the atoms, as in an electride, count as an atom's unless the density has a maximum there.", "The values leave out spin–orbit coupling."], "values": {"mean_charges_e": {"Ba": 1.3, "In": -0.01, "Sb": -1.29}, "mean_basin_volumes_Å3": {"Ba": 30.0, "In": 31.1, "Sb": 47.3}}, "structure": {"cell": {"a": 8.325, "b": 5.221, "c": 9.977}, "sites": [["Ba", "4c", 0.1358, 0.25, 0.1675], ["In", "4c", 0.4923, 0.25, 0.9318], ["Sb", "4c", 0.1539, 0.25, 0.8255]], "relaxed_in": "r²SCAN+rVV10", "starting_structure": "a calculated one from the Alexandria database"}, "ground_state": {"method": "r²SCAN+rVV10", "program": "our DFT code", "energy_above_hull_meV_per_atom": 0, "magnetic_order": "none"}, "run_times": {"this_property": ["Our DFT code, r²SCAN+rVV10 single point with Bader charges (12 atoms, 224 k-points): 21 s on 16 vCPUs (AMD EPYC)."]}}